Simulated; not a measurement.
{"formula": "CoTe", "space_group": "R3m", "property": "band gap", "method": {"name": "HSE06, without phonons or spin–orbit coupling", "program": "dft", "known_error": "In our tests HSE06 left no gap in two magnets that are measured to have one of about 1 eV or more."}, "notes": ["The calculation keeps the crystal's symmetry, so it could miss a gap that needs orbitals or charges to order, or atoms to pair.", "The remaining notes are on the crystal's structure and ground state.", "r²SCAN can give a metal moments that are too large, or that the real one lacks, and can choose the wrong order.", "r²SCAN puts the magnetic metals Cr, Fe and Co too low in energy beside many of their compounds, so this crystal's energy above the hull may be too high."], "caution": "Some of these results are doubtful; see the notes after them.", "structure": {"cell": {"a": 10.504, "c": 3.61}, "sites": [["Co", "9b", 0.0785, 0.9215, 0], ["Te", "9b", 0.2185, 0.7815, 0.1491]], "relaxed_in": "r²SCAN", "starting_structure": "a calculated one from the Open Quantum Materials Database"}, "values": {"band_gap_eV": 0.0}, "ground_state": {"method": "r²SCAN", "program": "dft", "energy_above_hull_meV_per_atom": 155, "band_gap_eV": 0.0, "band_gap_with_spin_orbit_eV": 0.0, "magnetic_order": "antiferromagnetic", "kind_of_order_is_decided_in_this_method": false}, "notes_on_the_results": {"notes": ["HSE06's state is the lower of two that were found with the d or f orbitals filled differently, by 27 meV per atom.", "The remaining notes are on the crystal's structure and ground state.", "Another structure of this formula, one from the Materials Project in space group P6_3/mmc, lies 69 meV per atom below the crystal.", "The magnetic order is undecided, since the lowest states are too close to rank with confidence."]}, "run_times": {"this_property": ["HSE06 single point with band energies (12 atoms, 4×4×4 k-mesh, bands at 7 k-points, spin-polarised): 17 min on 16 vCPUs (Intel Xeon).", "PBEsol+U single point (12 atoms, 3×3×3 k-mesh, spin-polarised): 47 s on 4 vCPUs (Intel Xeon).", "PBEsol+U search for the lowest filling of the orbitals (12 atoms, 3×3×3 k-mesh, spin-polarised, light settings): 3.7 min on 4 vCPUs (Intel Xeon).", "PBEsol+U single point (12 atoms, 3×3×3 k-mesh, spin-polarised): 10 s on 4 vCPUs (Intel Xeon).", "HSE06 single point with band energies (12 atoms, 4×4×4 k-mesh, bands at 7 k-points, spin-polarised): 2.0 min on 16 vCPUs (AMD EPYC).", "Together these used 5.5 vCPU-hours."]}}